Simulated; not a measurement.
{"formula": "YIrB4", "space_group": "Pbam", "property": "relaxed structure and formation energy", "method": {"name": "r²SCAN", "program": "dft", "known_error": "On alloys and other crystals with few anions or none in our tests, it missed measured formation enthalpies by 0.05 eV per atom and volumes by 1.5% on average. Its competing phases and elements may have used any of our builds. Put on one zero, their energies agreed within 0.13 meV per atom in nine of ten, but about one magnetic run in fifty ended in another state."}, "notes": ["A learned potential took the relaxation's first steps, and DFT finished it. No distortion of lower symmetry was looked for, except any that an order of spins or orbitals brings, so the crystal may be unstable against one.", "The values with spin–orbit coupling rest on a further run, with no atom moved. All the others leave it out.", "The hull is built from a list of measured and predicted phases of these elements, in the same method. Most of those were relaxed by a learned potential and then loosely by DFT, which in a few left the potential's cell as it was.", "In our tests the cohesive energies of 22 transition metals missed by 0.4 eV per atom on average, and a compound carries its elements' errors in proportion.", "The states at the Fermi level are averaged over about 0.1 eV.", "A label such as B1 counts that element's sites, in the structure's order.", "The formation energy is relative to hcp Y (ferromagnetic in r²SCAN, unlike the real metal; the moments lower that metal by about 40 meV per Y atom), fcc Ir and α-rhombohedral B."], "values": {"formation_energy_eV_per_atom": -0.652, "energy_above_hull_meV_per_atom": 53, "cohesive_energy_eV_per_atom": 6.65, "band_gap_eV": 0.0, "states_at_fermi_level_per_eV_per_atom": 0.18, "unenhanced_sommerfeld_coefficient_mJ_per_K2_per_mol_of_atoms": 0.43, "density_g_per_cm3": 8.75, "volume_Å3_per_atom": 10.25, "magnetic_order": "none", "formation_energy_with_spin_orbit_eV_per_atom": -0.648, "band_gap_with_spin_orbit_eV": 0.0, "states_at_fermi_level_with_spin_orbit_per_eV_per_atom": 0.18, "dimensions_of_bonding": 3, "is_polar": false, "nearest_neighbours_Å": {"B–B": 1.72, "Ir–B": 2.24, "Y–B": 2.63}, "neighbours": {"Y": "14 B at 2.63 to 2.77 Å, 4 Ir at 2.95 to 3.14 Å and 2 Y at 3.56 Å", "Ir": "10 B at 2.24 to 2.44 Å, 1 Ir at 2.83 Å and 4 Y at 2.95 to 3.14 Å", "B1": "3 B (1 at 1.76, 1 at 1.78 and 1 at 1.88 Å), 2 Ir at 2.32 Å and 4 Y (2 at 2.73 and 2 at 2.76 Å)", "B2": "3 B (1 at 1.72, 1 at 1.74 and 1 at 1.76 Å), 4 Ir (2 at 2.42 and 2 at 2.44 Å) and 2 Y at 2.63 Å", "B3": "3 B (1 at 1.74, 1 at 1.78 and 1 at 1.87 Å), 2 Ir at 2.34 Å and 4 Y (2 at 2.74 and 2 at 2.76 Å)", "B4": "3 B (1 at 1.78, 1 at 1.87 and 1 at 1.88 Å), 2 Ir at 2.24 Å and 4 Y (2 at 2.74 and 2 at 2.77 Å)"}, "lowest_mixture_of_other_formulas": [{"formula": "Y2IrB10", "space_group": "Pbam", "share_of_atoms": 0.722, "formation_energy_eV_per_atom": -0.602, "structure_is_from": "Alexandria"}, {"formula": "YIr2B2", "space_group": "Fddd", "share_of_atoms": 0.278, "formation_energy_eV_per_atom": -0.841, "structure_is_from": "the Materials Project"}], "energy_above_that_mixture_meV_per_atom": 17}, "structure": {"cell": {"a": 5.964, "b": 11.581, "c": 3.563}, "sites": [["Y", "4g", 0.1316, 0.1487, 0], ["Ir", "4g", 0.1447, 0.4032, 0], ["B", "4h", 0.0243, 0.6916, 0.5], ["B", "4h", 0.1121, 0.5463, 0.5], ["B", "4h", 0.137, 0.9694, 0.5], ["B", "4h", 0.2094, 0.8126, 0.5]], "relaxed_in": "r²SCAN", "before_relaxation": {"source": "a calculated one from the Alexandria database", "space_group": "Pbam", "cell": {"a": 5.982, "b": 11.611, "c": 3.579}, "sites": [["Y", "4g", 0.1315, 0.1487, 0], ["Ir", "4g", 0.1441, 0.4034, 0], ["B", "4h", 0.0239, 0.692, 0.5], ["B", "4h", 0.112, 0.5465, 0.5], ["B", "4h", 0.1367, 0.9693, 0.5], ["B", "4h", 0.2088, 0.8125, 0.5]]}}, "notes_on_the_results": {"notes": ["The crystal lies 53 meV per atom above another structure of this formula, one built by analogy with a form of YNiB₄, in space group I4/mmm. That structure has a formation energy of −0.705 eV per atom and 11.0 Å³ per atom, and is listed with 24 atoms in its primitive cell. On its own mesh of k-points, that structure's gap is zero in r²SCAN.", "The relaxed crystal is itself among the listed phases, one built by analogy with a form of YRhB₄.", "No lower state came from starting with parallel or opposed spins."]}, "run_times": {"relaxation_and_ground_state": ["The learned potential PET-MAD, first guess at the structure, which DFT may not use (24 atoms): 13 s on 4 vCPUs (AMD EPYC).", "r²SCAN single point, 3 runs (24 atoms): from 14 s (150 k-points, light settings) to 23 s (144 k-points, light settings) on 4 vCPUs, summing to 59 s.", "r²SCAN single point, 9 runs: from 8 s (24 atoms, 150 k-points, spin-polarised, light settings) to 20 s (48 atoms, 72 k-points, spin-polarised, light settings) on 16 vCPUs (AMD EPYC), summing to 1.8 min.", "r²SCAN relaxation (24 atoms, 160 k-points, 6 steps): 10 s on 16 vCPUs (AMD EPYC).", "r²SCAN single point with band energies (24 atoms, 210 k-points, bands at 179 k-points): 12 s on 16 vCPUs (AMD EPYC).", "r²SCAN single point with density of states (24 atoms, 120 k-points, 960-point k-mesh for the density of states): 11 s on 16 vCPUs (AMD EPYC).", "r²SCAN+SOC single point with density of states (24 atoms, 120 k-points, 960-point k-mesh for the density of states): 68 s on 16 vCPUs (AMD EPYC).", "Together these used 61 vCPU-minutes."]}}